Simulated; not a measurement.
{"formula": "GeS", "space_group": "P2_12_12_1", "property": "phonon spectrum", "method": {"name": "harmonic phonons by finite displacements in r²SCAN", "program": "Our DFT code for the forces and phonopy 4.13 for the interpolation, with our own scripts for the force constants and sums", "known_error": "In our tests of r²SCAN, 11 of 136 crystals with a measured structure had an imaginary mode, and in 7 crystals whose lowest mode was at 20i to 73i cm⁻¹, VASP's lay within 9 cm⁻¹ of it."}, "notes": ["The LO–TO splitting is from Born charges and ε∞ found by perturbation theory in our DFT code with r²SCAN.", "The optical frequencies at Γ are without the shift of the longitudinal modes.", "The zone's boundary is listed only where a wave doubles the cell.", "A negative frequency is an imaginary one.", "Wavevectors q are in the reciprocal axes of the conventional cell.", "The remaining notes are on the crystal's structure and ground state.", "The gap in r²SCAN is typically 20 to 30% too narrow, by our tests."], "caution": "Some of these results are doubtful; see the notes after them.", "structure": {"cell": {"a": 5.689, "b": 5.739, "c": 11.359}, "sites": [["Ge", "4a", 0.2309, 0.1453, 0.2509], ["Ge", "4a", 0.2343, 0.4844, 0.971], ["S", "4a", 0.1846, 0.5803, 0.2615], ["S", "4a", 0.1886, 0.8989, 0.544]], "relaxed_in": "r²SCAN", "starting_structure": "a calculated one from the Alexandria database"}, "values": {"has_imaginary_modes": null, "highest_frequency_cm-1": 333, "optical_frequencies_at_gamma_cm-1": [33, 44, 58, 62, 73, 75, 77, 88, 90, 94, 94, 102, 106, 107, 107, 112, 122, 123, 124, 131, 132, 160, 179, 210, 211, 213, 227, 229, 230, 237, 248, 251, 254, 259, 262, 264, 265, 266, 274, 276, 285, 299, 303, 307, 316], "highest_longitudinal_frequency_at_gamma_cm-1": 333, "frequencies_at_zone_boundary_cm-1": {"q = (1/2, 0, 0)": [19, 19, 49, 49, 63, 63, 70, 70, 77, 77, 89, 89, 101, 101, 111, 111, 118, 118, 120, 120, 129, 129, 133, 133, 167, 167, 207, 207, 236, 236, 244, 244, 246, 246, 256, 256, 257, 257, 265, 265, 289, 289, 296, 296, 307, 307, 324, 324], "q = (1/2, 0, 1/2)": [20, 20, 56, 56, 69, 69, 71, 71, 78, 78, 81, 81, 103, 103, 106, 106, 118, 118, 119, 119, 131, 131, 132, 132, 169, 169, 208, 208, 240, 240, 241, 241, 250, 250, 255, 255, 262, 262, 264, 264, 287, 287, 294, 294, 310, 310, 324, 324], "q = (0, 0, 1/2)": [23, 23, 25, 25, 51, 51, 68, 68, 78, 78, 86, 86, 95, 95, 102, 102, 109, 109, 118, 118, 125, 125, 128, 128, 172, 172, 213, 213, 224, 224, 237, 237, 245, 245, 251, 251, 258, 258, 265, 265, 272, 272, 291, 291, 302, 302, 322, 322], "q = (0, 1/2, 1/2)": [26, 26, 44, 44, 69, 69, 70, 70, 85, 85, 94, 94, 98, 98, 104, 104, 114, 114, 121, 121, 129, 129, 132, 132, 210, 210, 210, 210, 218, 218, 238, 238, 251, 251, 253, 253, 264, 264, 265, 265, 271, 271, 288, 288, 299, 299, 324, 324], "q = (0, 1/2, 0)": [26, 26, 49, 49, 62, 62, 75, 75, 83, 83, 94, 94, 101, 101, 103, 103, 109, 109, 123, 123, 131, 131, 132, 132, 200, 200, 216, 216, 218, 218, 235, 235, 249, 249, 256, 256, 262, 262, 268, 268, 269, 269, 288, 288, 298, 298, 324, 324], "q = (1/2, 1/2, 0)": [56, 56, 62, 62, 71, 71, 79, 79, 81, 81, 92, 92, 99, 99, 111, 111, 123, 123, 123, 123, 138, 138, 141, 141, 199, 199, 207, 207, 240, 240, 241, 241, 253, 253, 254, 254, 262, 262, 272, 272, 292, 292, 299, 299, 305, 305, 321, 321], "q = (1/2, 1/2, 1/2)": [63, 63, 63, 63, 70, 70, 70, 70, 85, 85, 85, 85, 109, 109, 109, 109, 122, 122, 122, 122, 138, 138, 138, 138, 205, 205, 205, 205, 241, 241, 241, 241, 254, 254, 254, 254, 266, 266, 266, 266, 293, 293, 293, 293, 315, 315, 315, 315]}, "dispersion_cm-1": {"(ζ, 0, 0)": {"ζ = 0": [0, 0, 0, 33, 44, 58, 62, 73, 75, 77, 88, 90, 94, 94, 102, 106, 107, 107, 114, 122, 124, 124, 131, 132, 160, 179, 211, 213, 216, 229, 230, 237, 239, 247, 251, 254, 259, 262, 265, 266, 274, 276, 285, 299, 300, 303, 307, 333], "ζ = 1/6*": [-10, 18, 29, 36, 54, 59, 61, 73, 75, 76, 90, 91, 94, 95, 96, 106, 108, 113, 117, 123, 125, 126, 132, 134, 162, 176, 207, 210, 227, 229, 233, 239, 242, 247, 253, 255, 260, 262, 264, 265, 272, 284, 286, 301, 302, 304, 310, 332], "ζ = 1/4*": [-8, 26, 30, 49, 58, 60, 64, 73, 73, 77, 90, 91, 93, 96, 99, 107, 111, 113, 120, 124, 125, 129, 132, 135, 163, 174, 206, 209, 230, 233, 236, 241, 243, 249, 255, 256, 259, 263, 263, 264, 274, 288, 289, 301, 304, 304, 314, 331], "ζ = 1/2": [19, 19, 49, 49, 63, 63, 70, 70, 77, 77, 89, 89, 101, 101, 111, 111, 118, 118, 120, 120, 129, 129, 133, 133, 167, 167, 207, 207, 236, 236, 244, 244, 246, 246, 256, 256, 257, 257, 265, 265, 289, 289, 296, 296, 307, 307, 324, 324]}, "(0, ζ, 0)": {"ζ = 0": [0, 0, 0, 33, 44, 58, 62, 73, 75, 77, 88, 90, 94, 94, 102, 106, 107, 112, 118, 122, 123, 124, 132, 133, 160, 208, 210, 211, 213, 227, 229, 230, 239, 248, 251, 254, 259, 262, 264, 265, 266, 274, 276, 285, 299, 306, 316, 328], "ζ = 1/8*": [-7, 15, 22, 40, 44, 58, 64, 70, 77, 81, 88, 91, 94, 95, 101, 105, 109, 111, 117, 122, 123, 125, 132, 133, 167, 209, 209, 212, 214, 225, 231, 232, 240, 247, 253, 253, 259, 262, 264, 266, 267, 274, 277, 287, 298, 305, 316, 328], "ζ = 1/4*": [6, 28, 38, 44, 54, 59, 66, 69, 80, 85, 89, 93, 95, 98, 102, 103, 108, 113, 118, 123, 126, 127, 133, 133, 179, 208, 212, 214, 215, 222, 234, 234, 246, 248, 252, 258, 259, 263, 264, 268, 268, 272, 278, 290, 296, 303, 319, 327], "ζ = 1/2": [26, 26, 49, 49, 62, 62, 75, 75, 83, 83, 94, 94, 101, 101, 103, 103, 109, 109, 123, 123, 131, 131, 132, 132, 200, 200, 216, 216, 218, 218, 235, 235, 249, 249, 256, 256, 262, 262, 268, 268, 269, 269, 288, 288, 298, 298, 324, 324]}, "(0, 0, ζ)": {"ζ = 0": [0, 0, 0, 33, 44, 61, 62, 73, 75, 77, 88, 90, 94, 94, 102, 106, 107, 107, 112, 122, 123, 128, 131, 133, 160, 179, 210, 213, 226, 227, 229, 230, 237, 247, 251, 254, 259, 262, 264, 266, 271, 274, 276, 299, 303, 307, 316, 324], "ζ = 1/4*": [12, 13, 24, 32, 38, 63, 67, 67, 73, 82, 86, 88, 90, 98, 102, 104, 107, 109, 113, 122, 123, 126, 130, 131, 165, 177, 211, 213, 224, 226, 231, 238, 238, 246, 249, 256, 258, 261, 264, 266, 271, 273, 281, 300, 300, 304, 319, 324], "ζ = 1/2": [23, 23, 25, 25, 51, 51, 68, 68, 78, 78, 86, 86, 95, 95, 102, 102, 109, 109, 118, 118, 125, 125, 128, 128, 172, 172, 213, 213, 224, 224, 237, 237, 245, 245, 251, 251, 258, 258, 265, 265, 272, 272, 291, 291, 302, 302, 322, 322]}}, "density_of_states": {"bin_width_cm-1": 20, "percent_of_modes": [1, 3, 5, 9, 9, 10, 12, 0, 1, 2, 5, 7, 11, 9, 7, 4, 3], "percent_imaginary": "<0.1"}, "mean_frequency_cm-1": null, "zero_point_energy_meV_per_atom": null, "vibrational_entropy_J_per_K_mol_atoms": null, "isochoric_heat_capacity_J_per_K_mol_atoms": null}, "ground_state": {"method": "r²SCAN", "program": "our DFT code", "energy_above_hull_meV_per_atom": 95, "magnetic_order": "none"}, "notes_on_the_results": {"notes": ["The force constants are from frozen waves at 8 distinct wavevectors, on a superlattice that is at least 11 Å across. One more wave was calculated, where the interpolation was imaginary. One further wave was calculated apart, and the interpolation doesn't use it.", "It isn't settled whether any mode is imaginary. The lowest calculated mode is 8i cm⁻¹ at q = (0, 1/6, 0). That mode's stiffness is within the calculation's noise of zero. It has 69% of its kinetic energy on Ge and 31% on S, and moves the atoms mostly along a.", "The sums over the modes don't count as values, since they need every mode to be real, which is in doubt. With every imaginary mode taken as a real one of the same size, the sums over the zone give a mean frequency of 174 cm⁻¹, a zero-point energy of 32.4 meV per atom, and at 298 K an entropy of 34.6 and a heat capacity of 23.2 J/(K·mol of atoms). The lowest gap in the spectrum runs from 141 to 160 cm⁻¹.", "The dispersion's lines are in the reciprocal axes of the conventional cell, and run from Γ up to the wave that doubles the primitive cell. A point with * is interpolated, which is least sure for the lowest branches, and can make a real mode imaginary. At ζ = 0 the longitudinal modes have their shift for that direction. A mode with * that lies below the lowest calculated one may be the interpolation's own error. Here the interpolation may well make the lowest modes too soft.", "The remaining notes are on the crystal's structure and ground state.", "Another structure of this formula, a measured one (COD 2107064) in space group Pnma, whose strongest bonds, judged by their lengths, form layers, lies 51 meV per atom below the crystal."]}, "run_times": {"this_property": ["Our DFT code, r²SCAN single point, 3 runs (16 atoms): from 32 s (64 k-points) to 44 s (108 k-points) on 4 vCPUs (Intel Xeon), summing to 1.9 min.", "Our DFT code, r²SCAN single point, 134 runs: from 6 s (16 atoms, 64 k-points) to 7.1 min (96 atoms, 18 k-points) on 16 vCPUs, summing to 1.8 h.", "Our DFT code, r²SCAN DFPT permittivity and Born charges with their ground state (16 atoms, 64 k-points, further k-points of its own for the field's response): 1.9 min on 16 vCPUs (Intel Xeon).", "phonopy, phonon spectrum and thermal properties from given force constants (16 atoms): 5 s on 4 vCPUs (Intel Xeon).", "phonopy, phonon density of states from given force constants (16 atoms): 1 s on 4 vCPUs (Intel Xeon).", "phonopy, phonon dispersion from given force constants (16 atoms): 2 s on 4 vCPUs (Intel Xeon).", "Together these used 30 vCPU-hours."]}}